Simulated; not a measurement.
{"formula": "Cu3Nb(PO4)4", "space_group": "Pm", "property": "electric field gradients and quadrupole couplings", "method": {"name": "r²SCAN", "program": "dft", "known_error": "In our tests on 74 crystals, none a known magnet or with a U, 83 quadrupole couplings lay typically 10% from the measured ones, but small ones can be far off, and in four salts with nearly degenerate d orbitals Fe's Mössbauer splittings were mostly 1.6 to 3 times too large."}, "notes": ["The gradients are for atoms at rest. Vzz is the tensor's principal value of largest size. A coupling is the size of eQVzz/h, for the isotope's tabulated quadrupole moment Q (Stone, IAEA, INDC(NDS)-0833, 2021). A site's number counts its element's sites in the structure's order.", "The gradients are those of the magnetic state, whose order, uneven filling of the orbitals or slight distortion can give a site a gradient or an asymmetry that the structure's symmetry forbids. Where it makes a site's atoms differ, the largest is given. An NQR line leaves out the hyperfine field of that order, which would split it.", "The remaining notes are on the crystal's structure and ground state.", "Without a U, r²SCAN can turn an insulating oxide or halide with moments into a metal.", "r²SCAN can give a metal moments that are too large, or that the real one lacks, and can choose the wrong order."], "caution": "Some of these results are doubtful; see the notes after them.", "values": {"sites": {"Cu1": {"Vzz_1e21_V_per_m2": 4.77, "asymmetry": 0.54, "Vzz_axis": "towards a neighbouring O", "isotope": "63Cu", "quadrupole_coupling_size_MHz": 25.4, "highest_NQR_line_MHz": 13.3}, "Cu2": {"Vzz_1e21_V_per_m2": 13.0, "asymmetry": 0.5, "Vzz_axis": "towards a neighbouring O", "isotope": "63Cu", "quadrupole_coupling_size_MHz": 69.0, "highest_NQR_line_MHz": 36.0}, "Cu3": {"Vzz_1e21_V_per_m2": 11.6, "asymmetry": 0.52, "Vzz_axis": "towards a neighbouring O", "isotope": "63Cu", "quadrupole_coupling_size_MHz": 61.7, "highest_NQR_line_MHz": 32.2}, "Nb": {"Vzz_1e21_V_per_m2": 15.8, "asymmetry": 0.15, "isotope": "93Nb", "quadrupole_coupling_size_MHz": 122, "highest_NQR_line_MHz": 20.3}, "P1": {"Vzz_1e21_V_per_m2": 1.09, "asymmetry": 0.7}, "P2": {"Vzz_1e21_V_per_m2": -4.83, "asymmetry": 0.35}, "P3": {"Vzz_1e21_V_per_m2": 5.17, "asymmetry": 0.04}, "P4": {"Vzz_1e21_V_per_m2": -4.75, "asymmetry": 0.35}, "O1": {"Vzz_1e21_V_per_m2": 9.73, "asymmetry": 0.54, "isotope": "17O", "quadrupole_coupling_size_MHz": 6.02, "highest_NQR_line_MHz": 1.72}, "O2": {"Vzz_1e21_V_per_m2": 10.0, "asymmetry": 0.48, "isotope": "17O", "quadrupole_coupling_size_MHz": 6.2, "highest_NQR_line_MHz": 1.78}, "O3": {"Vzz_1e21_V_per_m2": 9.7, "asymmetry": 0.53, "isotope": "17O", "quadrupole_coupling_size_MHz": 6.0, "highest_NQR_line_MHz": 1.72}, "O4": {"Vzz_1e21_V_per_m2": 10.0, "asymmetry": 0.38, "isotope": "17O", "quadrupole_coupling_size_MHz": 6.21, "highest_NQR_line_MHz": 1.81}, "O5": {"Vzz_1e21_V_per_m2": 7.51, "asymmetry": 0.24, "isotope": "17O", "quadrupole_coupling_size_MHz": 4.65, "highest_NQR_line_MHz": 1.38}, "O6": {"Vzz_1e21_V_per_m2": 9.48, "asymmetry": 0.2, "isotope": "17O", "quadrupole_coupling_size_MHz": 5.87, "highest_NQR_line_MHz": 1.75}, "O7": {"Vzz_1e21_V_per_m2": 8.89, "asymmetry": 0.23, "isotope": "17O", "quadrupole_coupling_size_MHz": 5.5, "highest_NQR_line_MHz": 1.63}, "O8": {"Vzz_1e21_V_per_m2": 9.37, "asymmetry": 0.71, "isotope": "17O", "quadrupole_coupling_size_MHz": 5.8, "highest_NQR_line_MHz": 1.61}, "O9": {"Vzz_1e21_V_per_m2": -8.25, "asymmetry": 0.91, "isotope": "17O", "quadrupole_coupling_size_MHz": 5.1, "highest_NQR_line_MHz": 1.37}, "O10": {"Vzz_1e21_V_per_m2": -7.11, "asymmetry": 0.79, "isotope": "17O", "quadrupole_coupling_size_MHz": 4.4, "highest_NQR_line_MHz": 1.21}, "O11": {"Vzz_1e21_V_per_m2": -9.97, "asymmetry": 0.39, "isotope": "17O", "quadrupole_coupling_size_MHz": 6.17, "highest_NQR_line_MHz": 1.8}, "O12": {"Vzz_1e21_V_per_m2": 8.69, "asymmetry": 0.39, "isotope": "17O", "quadrupole_coupling_size_MHz": 5.38, "highest_NQR_line_MHz": 1.57}}}, "structure": {"cell": {"a": 4.863, "b": 5.905, "c": 9.736, "beta": 90.91}, "sites": [["Cu", "1a", 0, 0, 0], ["Cu", "1a", 0.3284, 0, 0.5214], ["Cu", "1b", 0.522, 0.5, 0.9502], ["Nb", "1b", 0.8806, 0.5, 0.445], ["P", "1a", 0.5382, 0, 0.8234], ["P", "1a", 0.8519, 0, 0.3136], ["P", "1b", 0.0495, 0.5, 0.1206], ["P", "1b", 0.3077, 0.5, 0.6411], ["O", "1a", 0.1565, 0, 0.3478], ["O", "1a", 0.2289, 0, 0.8438], ["O", "1a", 0.58, 0, 0.6669], ["O", "1a", 0.779, 0, 0.1642], ["O", "1b", 0.0963, 0.5, 0.2852], ["O", "1b", 0.2808, 0.5, 0.7918], ["O", "1b", 0.6035, 0.5, 0.5902], ["O", "1b", 0.7385, 0.5, 0.1109], ["O", "2c", 0.1951, 0.2924, 0.0626], ["O", "2c", 0.147, 0.3041, 0.5648], ["O", "2c", 0.6957, 0.2022, 0.8913], ["O", "2c", 0.7145, 0.2106, 0.3878]], "relaxed_in": "r²SCAN", "starting_structure": "a calculated one from the Materials Project"}, "ground_state": {"method": "r²SCAN", "program": "dft", "energy_above_hull_meV_per_atom": 79, "magnetic_order": "ferrimagnetic", "kind_of_order_is_decided_in_this_method": false}, "notes_on_the_results": {"notes": ["By Löwdin's projections, Cu1's d orbitals hold 9.04 electrons, and dxy + dx²−y² − (dxz + dyz)/2 − dz² is +0.27, with z along the axis of Vzz; Cu2's d orbitals hold 9.26 electrons, and dxy + dx²−y² − (dxz + dyz)/2 − dz² is +0.63, with z along the axis of Vzz; Cu3's d orbitals hold 9.12 electrons, and dxy + dx²−y² − (dxz + dyz)/2 − dz² is +0.46, with z along the axis of Vzz. These counts move charge from anions to cations, so they compare only between sites with like neighbours, and to about 0.03 electron. A positive imbalance makes Vzz more positive, but uneven p orbitals, which aren't counted, often outweigh it.", "At Nb, P1, P2, P3, P4, O1, O2, O3, O4, O5, O6, O7, O8, O9, O10, O11 and O12, a coarser mesh of k-points may change the gradient by up to a quarter, or by 0.04 × 10²¹ V/m² where it is small.", "Where the asymmetry is near 1, Vzz's sign and axis say little.", "The remaining notes are on the crystal's structure and ground state.", "The magnetic order is undecided, since the lowest states are too close to rank with confidence.", "The gap depends on the order: in r²SCAN and on the same k-points, another state, with opposed spins and no net moment, has a gap of 0.21 eV."]}, "run_times": {"this_property": ["r²SCAN single point with electric field gradients, 2 runs (24 atoms, spin-polarised): 2.1 min (336 k-points) and 5.1 min (702 k-points) on 16 vCPUs (AMD EPYC).", "r²SCAN single point (24 atoms, 336 k-points, spin-polarised): 2.5 min on 16 vCPUs (AMD EPYC).", "Together these used 2.6 vCPU-hours."]}}